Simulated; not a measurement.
{"formula": "La2Pd3AgAl4", "space_group": "P-4m2", "property": "orbital make-up of the electronic states", "method": {"name": "r²SCAN, with Löwdin's projections of the states", "program": "our DFT code", "known_error": "In our tests on 61 crystals, our DFT code and VASP agreed within 0.05 eV on a centre and 1 point on a share nine times in ten, but another choice of orbitals often changes a share by 10 to 60% of itself, and typically moves a centre by 0.1 eV, or by 0.3 for an early metal's d and 0.7 for a metal's p."}, "notes": ["Our DFT code projects the states on free atoms' orbitals, made orthogonal by Löwdin's method, and our own script averages over energy, so counts and shares are approximate.", "A shell's centre is the mean energy of the middle 80% of its filled states, over all its element's atoms, and its marks are the means around their 10% and 90% points. Its count includes its share of the bonds, so a formally empty shell has one too.", "Energies are from the Fermi level, and states are counted down to −12 eV, or −17 for La 5d and Al 3p. A shell may have gaps between its marks, so its centre is a mean and needn't be a level. Weight in a distant band can pull a mark far out, and the centre too.", "Densities of states are of both spins, and are converged to about 5%, except beside narrow peaks and in dips. Those at the Fermi level are averaged over about 0.1 eV, so beside a steep edge they take in its tail.", "The rest of the states lies in shells that aren't named, such as most elements' outer s, or in no orbital, as between the atoms. Most metals' empty p shells aren't projected on, so their neighbours' counts and shares take in part of that weight.", "The d shell of La is wide enough to take in part of the neighbours' states, so its weight in the filled states and at the Fermi level can be too high.", "The f shell of La is empty in the free atom, so its count is mixed in from other states, and its weight in the filled states and at the Fermi level depends much on the projection."], "values": {"filled_shells": {"La 5d": {"electrons_per_atom": 2.1, "centre_eV": -2.18, "lower_mark_eV": -5.9, "upper_mark_eV": -0.2}, "La 4f": {"electrons_per_atom": 0.1, "centre_eV": -1.78, "lower_mark_eV": -4.8, "upper_mark_eV": -0.2}, "Pd 4d": {"electrons_per_atom": 9.3, "centre_eV": -3.55, "lower_mark_eV": -4.7, "upper_mark_eV": -2.4}, "Ag 4d": {"electrons_per_atom": 9.7, "centre_eV": -5.64, "lower_mark_eV": -6.5, "upper_mark_eV": -4.4}, "Al 3p": {"electrons_per_atom": 2.1, "centre_eV": -2.5, "lower_mark_eV": -5.7, "upper_mark_eV": -0.3}}, "states_at_the_fermi_level_per_eV_per_atom": 0.7, "mean_states_per_eV_per_atom_in_ranges_from_the_fermi_level": {"−1.5 to 0 eV": 0.54, "−0.3 to 0 eV": 0.72, "0 to 0.3 eV": 0.68, "0 to 1.5 eV": 0.47}, "shares_at_the_fermi_level_percent": {"Al 3p": 44, "La 5d": 32, "Pd 4d": 10, "La 4f": 3, "Ag 4d": 1, "the rest": 11}, "states_at_the_fermi_level_per_eV_per_atom_of_its_element": {"La 5d": 1.12, "La 4f": 0.094, "Pd 4d": 0.23, "Ag 4d": 0.085, "Al 3p": 0.77}}, "structure": {"cell": {"a": 4.441, "c": 10.204}, "sites": [["La", "2g", 0, 0.5, 0.2504], ["Pd", "1a", 0, 0, 0], ["Pd", "2g", 0, 0.5, 0.6259], ["Ag", "1b", 0.5, 0.5, 0], ["Al", "1c", 0.5, 0.5, 0.5], ["Al", "1d", 0, 0, 0.5], ["Al", "2g", 0, 0.5, 0.8711]], "relaxed_in": "r²SCAN", "starting_structure": "a calculated one from the Alexandria database"}, "ground_state": {"method": "r²SCAN", "program": "our DFT code", "energy_above_hull_meV_per_atom": 40, "magnetic_order": "none"}, "notes_on_the_results": {"notes": ["Within 1.5 eV of the Fermi level the density of states, per eV and atom and averaged over about 0.1 eV, is highest (0.73) at −0.25 eV. It stays above half of that from −1.43 to +1.08 eV. Within 1.5 eV of the Fermi level it is lowest (0.31) at +1.30 eV."]}, "run_times": {"this_property": ["Our DFT code, r²SCAN single point with density of states (10 atoms, 256 k-points, 1,575-point k-mesh for the density of states): 25 s on 16 vCPUs (AMD EPYC)."]}}